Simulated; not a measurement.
{"formula": "Ru2Ge", "space_group": "Pnma", "property": "orbital make-up of the electronic states", "method": {"name": "r²SCAN, with Löwdin's projections of the states", "program": "our DFT code", "known_error": "In our tests on 61 crystals, our DFT code and VASP agreed within 0.05 eV on a centre and 1 point on a share nine times in ten, but another choice of orbitals often changes a share by 10 to 60% of itself, and typically moves a centre by 0.1 eV, or by 0.3 for an early metal's d and 0.7 for a metal's p."}, "notes": ["Our DFT code projects the states on free atoms' orbitals, made orthogonal by Löwdin's method, and our own script averages over energy, so counts and shares are approximate.", "A shell's centre is the mean energy of the middle 80% of its filled states, over all its element's atoms, and its marks are the means around their 10% and 90% points. Its count includes its share of the bonds, so a formally empty shell has one too.", "Energies are from the Fermi level, and states are counted down to −12 eV, or −17 for Ge 4s and Ge 4p. A shell may have gaps between its marks, so its centre is a mean and needn't be a level. Weight in a distant band can pull a mark far out, and the centre too.", "Densities of states are of both spins, and are converged to about 5%, except beside narrow peaks and in dips. Those at the Fermi level are averaged over about 0.1 eV, so beside a steep edge they take in its tail.", "The rest of the states lies in shells that aren't named, such as most elements' outer s, or in no orbital, as between the atoms. Most metals' empty p shells aren't projected on, so their neighbours' counts and shares take in part of that weight."], "values": {"filled_shells": {"Ru 4d": {"electrons_per_atom": 7.3, "centre_eV": -2.64, "lower_mark_eV": -5.4, "upper_mark_eV": -0.5}, "Ge 4s": {"electrons_per_atom": 1.3, "centre_eV": -9.83, "lower_mark_eV": -11.0, "upper_mark_eV": -5.0}, "Ge 4p": {"electrons_per_atom": 2.6, "centre_eV": -4.47, "lower_mark_eV": -6.4, "upper_mark_eV": -1.7}}, "states_at_the_fermi_level_per_eV_per_atom": 0.79, "mean_states_per_eV_per_atom_in_ranges_from_the_fermi_level": {"−1.5 to 0 eV": 1.1, "−0.3 to 0 eV": 0.91, "0 to 0.3 eV": 0.68, "0 to 1.5 eV": 0.65}, "shares_at_the_fermi_level_percent": {"Ru 4d": 90, "Ge 4p": 5, "Ge 4s": 1, "the rest": 4}, "states_at_the_fermi_level_per_eV_per_atom_of_its_element": {"Ru 4d": 1.07, "Ge 4s": 0.028, "Ge 4p": 0.11}}, "structure": {"cell": {"a": 5.351, "b": 4.102, "c": 7.515}, "sites": [["Ru", "4c", 0.0133, 0.25, 0.2159], ["Ru", "4c", 0.1658, 0.25, 0.5645], ["Ge", "4c", 0.198, 0.25, 0.9021]], "relaxed_in": "r²SCAN", "starting_structure": "a calculated one from the Alexandria database"}, "ground_state": {"method": "r²SCAN", "program": "our DFT code", "energy_above_hull_meV_per_atom": 98, "magnetic_order": "none"}, "notes_on_the_results": {"notes": ["Within 1.5 eV of the Fermi level the density of states, per eV and atom and averaged over about 0.1 eV, is highest (1.32) at −1.05 eV. Within 1.5 eV of the Fermi level it is lowest (0.49) at +1.45 eV."]}, "run_times": {"this_property": ["Our DFT code, r²SCAN single point with density of states (12 atoms, 315 k-points, 1,728-point k-mesh for the density of states): 26 s on 16 vCPUs (AMD EPYC)."]}}